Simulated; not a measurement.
{"formula": "ZrO2", "space_group": "Pca2_1", "property": "point defect", "of": {"defect": "Na on Zr's site"}, "method": {"name": "HSE06 supercell at one k-point, with the atoms relaxed from where r²SCAN left them after a search in PBEsol, and corrected for its size, with r²SCAN's changes of energy in a larger supercell of 192 atoms", "program": "VASP 6.6.1, with our DFT code for the band gap and the permittivities, and pydefect 0.10.1 for the correction", "known_error": "This sort of defect wasn't checked systematically, but donors' levels deeper than 0.1 eV were 0.3 eV from measured ones on average, and anion vacancies' 0.5 eV; those tests had no larger supercell and no relaxation in the hybrid. This method failed a later check on impurities of many sorts, though it would have passed without the cases in Ge. It missed 11 of 52 measured levels, and we allowed at most a fifth. With each missed one put at a band edge, it was off by 17% of the gap on average, and a guess of mid-gap by 24%. That leaves out 54 more, which it hadn't settled or hadn't been run for. Of the 33 in hosts other than Ge it missed 2, and was off by 9%, against that guess's 24%."}, "notes": ["Charges from +1 to −3 were calculated, in a supercell of 96 atoms whose images lie 10.6 Å apart. There, at one mean-value k-point, away from Γ, VASP relaxed 54 defect structures with PBEsol, and then, with r²SCAN, the best at each charge that the defect held. A relaxation stops, often at its first step in the second functional, once it is predicted to gain under 4 meV more in the first or 8 meV in the second, and that gain is counted. One that runs out of steps may have up to 50 meV left. The size correction (after Kumagai and Oba) uses a static permittivity of 22 to 28 by axis.", "Each charge's spin was chosen at a k-point that splits degenerate levels, and in PBEsol unless another came close there, so a higher one may be the true one. This Na has no valence electron left to give once the defect's charge is −3, so at −1 the further holes are on the host's atoms. Only the nearest neighbours are listed, so longer bonds may be left out.", "The remaining notes are on the crystal's structure and ground state.", "The gap in r²SCAN is typically 20 to 30% too narrow, by our tests."], "caution": "Some of these results are doubtful; see the notes after them.", "structure": {"cell": {"a": 5.287, "b": 5.073, "c": 5.098}, "sites": [["Zr", "4a", 0.0306, 0.2336, 0], ["O", "4a", 0.1342, 0.4323, 0.3582], ["O", "4a", 0.2294, 0.9637, 0.7512]], "relaxed_in": "r²SCAN", "starting_structure": "a calculated one from the Materials Project"}, "values": {"host_band_gap_eV": 5.51, "stable_charges": null, "transition_levels": [{"charges": "+1/0", "above_valence_band_eV": null, "below_conduction_band_eV": null}, {"charges": "0/-1", "above_valence_band_eV": 1.02, "below_conduction_band_eV": 4.48}, {"charges": "-1/-3", "above_valence_band_eV": 1.52, "below_conduction_band_eV": 3.99}]}, "ground_state": {"method": "r²SCAN", "program": "our DFT code", "energy_above_hull_meV_per_atom": 17, "magnetic_order": "none"}, "notes_on_the_results": {"notes": ["VASP then relaxed the perfect cell and five of the defect's structures in HSE06, on the same lattice. The perfect cell's atoms moved by up to 0.02 Å, which gained 0.04 eV, and the defect's structures were given the same moves beforehand. The valence-band top is the perfect cell's highest level, moved by r²SCAN's step from its k-point to the true top. The gap of 5.51 eV is HSE06's by our DFT code on r²SCAN's structure, plus the 0.01 eV by which relaxing widened it at the cell's k-point.", "The study in r²SCAN has these doubts. At a charge of +1, but for the move of the valence-band top to HSE06's, holes are bound hardly more deeply than in the perfect crystal, if at all, and may lie on the host. So that charge isn't counted. Whether a charge more positive than 0 is stable isn't known, since that turns on an energy that this method can't give. The hybrid started only from its structures, so a level beside a charge of +1 isn't settled here either.", "With r²SCAN, VASP also relaxed the states that are stable or nearly so in a larger supercell, of 192 atoms whose images lie 14.4 Å apart, and corrected them likewise. That changed their energies by +0.01 eV at +1, −0.01 eV at 0, −0.03 eV at −1, +0.03 eV at −2 and +0.03 eV at −3. HSE06 wasn't run in that cell, and its energies at those charges are given the same changes.", "As the Fermi level rises through the gap, the defect's charge seems to go from +1 to 0, then −1, then −3. (+1/0) isn't settled, and came out 0.74 eV above the valence-band top and 4.77 eV below the conduction-band bottom. (0/−1) lies 1.02 eV above the valence-band top and 4.48 eV below the conduction-band bottom. (−1/−3) lies 1.52 eV above the valence-band top and 3.99 eV below the conduction-band bottom. It takes more than one electron at once (negative U), and there the charge −2 lies 0.29 eV higher.", "Counting from the valence-band top, the study from r²SCAN's energies, in HSE06's gap of 5.50 eV on r²SCAN's structure, has (+1/0) at 0.75 eV; (0/−1) at 1.06 eV; (−1/−3) at 1.40 eV. Not all of that study's levels are settled.", "At a charge of −3, it has 7 O at 2.20 to 2.50 Å, where Zr had 7 O at 2.04 to 2.29 Å. At a charge of −1, it has 7 O at 2.09 to 2.44 Å, where Zr had 7 O at 2.04 to 2.29 Å, and one O atom has moved 0.9 Å off its site, and two O have formed a bond of 1.47 Å. At a charge of 0, with one unpaired electron and 83% of the atoms' spin on two O, it has 7 O at 2.09 to 2.44 Å, where Zr had 7 O at 2.04 to 2.29 Å, and lies 0.3 Å off the site, and one O atom has moved 1.2 Å off its site, and two O have formed a bond of 1.34 Å. At a charge of +1, with two unpaired electrons and 89% of the atoms' spin on four O, it has 6 O at 2.18 to 2.27 Å, where Zr had 7 O at 2.04 to 2.29 Å (of which 1 O is now 2.68 Å away), and lies 0.3 Å off the site, and one O atom has moved 1.5 Å off its site, and two O have formed a bond of 1.31 Å.", "The defect's own relaxation in HSE06 gained 0.10 eV at +1, 0.07 eV at 0, 0.04 eV at −1, 0.06 eV at −2 and 0.02 eV at −3.", "The following capture's numbers are only for information, and aren't settled, since one of its two states isn't counted as stable. At a charge of −1 the defect can capture an electron from the conduction-band bottom, which frees 3.70 eV. The atoms then move, by 5.3 amu^½ Å in mass-weighted distance, and give 3.92 eV to phonons, which is more than that, so it gives off no light. Of that relaxation, 0.27 eV is the correction for the cell's size, mostly for the ions' polarisation beyond it. The motion and its forces are only those within the cell. By the forces that set off that motion, the phonons' mean energy is 39 meV, and so the Huang–Rhys factor is 100. The two states' parabolas cross 0.00 eV up, which is the classical barrier to capture without light. Any error in HSE06's gap passes into these energies. This capture is at the level (−1/−2), 1.80 eV above the valence-band top and 3.70 eV below the conduction-band bottom. That isn't among the levels above, since the state at a charge of −2 misses being stable by 0.29 eV where it comes nearest. In that state, with one unpaired electron and 77% of the atoms' spin on one O, it has 7 O at 2.20 to 2.49 Å, where Zr had 7 O at 2.04 to 2.29 Å.", "HSE06 often makes so wide a gap too narrow, by a few tenths of an eV or, in the widest, by over 2 eV, so levels may lie further from one edge or both than is given, and one just inside the true gap may be missed.", "This defect has no settled list of stable charges in HSE06 or DD-RSH-CAM, so the functionals aren't compared on those, or on whether it has donor or acceptor levels. Of the levels that can be compared, (−1/−3) differs most: r²SCAN, HSE06 and DD-RSH-CAM put it 25%, 28% and 34% of the way up their gaps, and differ by 9% of the gap. Levels that aren't settled in HSE06 or DD-RSH-CAM are left out of this comparison, and the functionals may differ more on those. These results aren't independent: each hybrid starts from r²SCAN's structures and spins and tries no other charge, and r²SCAN takes HSE06's band edges.", "Across a series of dopants on Zr's site in this crystal, r²SCAN, HSE06 and DD-RSH-CAM agree on the trend of the levels that all three give as values. Among 12 dopants, 24 pairs of those levels have the same charges and lie at least 5% of the gap apart in some functional, and all three put 24 of these pairs in the same order. That leaves out any level that one of them doesn't settle, on which they may agree less. On whether a dopant can turn positive, negative, both or neither anywhere in the gap, they agree for 9 of the 10 whose stable charges all three give.", "The remaining notes are on the crystal's structure and ground state.", "The crystal lies 17 meV per atom above another structure of this formula, a measured one (COD 2300296) in space group P2_1/c."]}, "run_times": {"this_property": ["Our DFT code, r²SCAN single point (12 atoms, 72 k-points): 4 s on 4 vCPUs (AMD EPYC).", "Our DFT code, HSE06 single point with band energies (12 atoms, 36 k-points, bands at 8 k-points): 55 s on 16 vCPUs (Intel Xeon).", "Our DFT code, r²SCAN single point with band energies (12 atoms, 128 k-points, bands at 4 k-points): 6 s on 4 vCPUs (AMD EPYC).", "Our DFT code, r²SCAN DFPT Γ-point phonons, permittivity and Born charges with their ground state (12 atoms, 72 k-points, further k-points of its own for the field's response): 13 s on 16 vCPUs (AMD EPYC).", "pydefect, finite-size charge corrections, 65 runs: 2 to 4 s each on 4 vCPUs, summing to 2.8 min.", "Its runs, timed or not, include those on the perfect crystal, and the semilocal search for the defect's structures."]}}